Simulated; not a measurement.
{"compound": "Cd(C6H16N2)(hfac)2", "formula": "C16H18CdF12N2O4", "g_per_mol": 642.7, "ligands_with_charges_guessed_from_their_bond_lengths": {"C6H16N2": "CCN(CC)CCN, bound by 2 N", "hfac": "FC(F)(F)C(=O)C=C([O-])C(F)(F)F, bound by 2 O"}, "crystal": "The start is a measured structure (at 153 K, Andrew W. Metz et al., 2004, doi:10.1021/ja039232z; COD 4112736). Some of its sites were disordered, and only one of each was kept. As it's used here, it's in Pbca and is made of molecules, with 8 C16H18CdF12N2O4 in a primitive cell.", "method": "Plane-wave PAW DFT in VASP 6.6.1, at 520 eV, without spin–orbit coupling. rev-vdW-DF2 relaxed the crystal, with its cell and in its starting symmetry unless a mode at Γ proved clearly unstable, and the free molecule. r²SCAN-D4, r²SCAN+rVV10 and, in all but the dearest crystals, PBE0-D4 are single points on those structures. The compound is taken to stay this crystal and to evaporate whole: melting, other crystal forms, the loss of a ligand and decomposition weren't calculated, so a value doesn't show that it can be sublimed. Each molecule is in a cube that keeps it over 9 Å from its images, with a dipole correction. The crystal's k-mesh is 2×1×1 for its energies, in a primitive cell of 11.1×14.9×27.6 Å, and repeats over at least 10.5 Å for its relaxation. PBE0's exact exchange is cut off at 7 Å in both phases. No larger or smaller molecule was tried in the vapour. Its vibrations weren't calculated, so it has no vapour pressure, and the crystal's stability is untested.", "known_errors": ["In a check against measurements, rev-vdW-DF2 met our marks for enthalpies and temperatures, but missed our mark for changes between like compounds. They're mostly halides, carbonyls, cyclopentadienyls and β-diketonates, with no amide or alkoxide. Some vibrations, single points and gases' shapes were redone after its first scores.", "On 69 measured crystals the enthalpy's mean error was 13% in rev-vdW-DF2, 13% in r²SCAN-D4, 19% in r²SCAN+rVV10 and 11% in PBE0-D4, with biases of +8%, +3%, +17% and +3%. Part of that is the measurements', as two of one compound differ by 13% on average, in the 39 that have several. In rev-vdW-DF2 the change between 92 like pairs was off by 14 kJ/mol (81% of its mean size), with the right sign in 40 of the 53 changes of 10 kJ/mol or more.", "On 29, the kelvins at which a measured pressure is reached were off by 8%, 12%, 8% and 12%, in that order of methods, and the pressures by a mean 1.0, 1.6, 1.0 and 1.7 powers of ten. For the 16 metal-organics, hypothetical packings included, log10 of the calculated pressure over the measured one averaged +1.2, +1.9, +0.1 and +2.4, and 9 M(acac)3's entropies of sublimation were 12 to 20% too high, which r²SCAN+rVV10's high enthalpies offset.", "Hypothetical packings were off by 24% in 25 enthalpies and 15% in 6 temperatures, in rev-vdW-DF2. The worst temperature, ZrBr4's, was off by -44%.", "A second DFT program, our DFT code, repeated 44 early crystals' static energies on the same structures. It differed by a mean 1.5% in r²SCAN+rVV10, but was always lower in rev-vdW-DF2: by 4 to 7% for compounds with carbon, and by up to 18% for halides.", "In small crystals, 680 eV (six tested) or finer grids (five) moved the static energies by 0.6% at most. Another 3 Å on the least vacuum and the mesh's least repeat (eleven) moved them by up to 0.3%, or 2% in SbI3. A larger cell for the vibrations moved six crystals' entropies by up to 1.6%, and their lowest optical modes by up to 7%, but in 39 whose first cell had forces of over 0.04 eV/Å it moved the entropy by up to 6%, and in 17 of those a low mode by 10 to 58%. ", "For a random 30 early molecules of over 35 atoms, a longer search of the gas's shapes, from another seed, gained at most 0.6 kJ/mol (0.3% of the static energy). "], "spin": {"net_unpaired_electrons": "0", "about": "No other spin of the crystal's own molecule was calculated."}, "sublimation": [{"change": "Cd(C6H16N2)(hfac)2, crystal → Cd(C6H16N2)(hfac)2, gas", "static_energy_kJ_per_mol": {"rev-vdW-DF2": 160.6, "r²SCAN-D4": 154.7, "r²SCAN+rVV10": 183.2, "PBE0-D4": 136.4, "range": "46.8 kJ/mol, 29% of their mean size"}, "enthalpy_at_298_K_kJ_per_mol_guessed_as_2RT_less": {"rev-vdW-DF2": 155.6, "r²SCAN-D4": 149.7, "r²SCAN+rVV10": 178.2, "PBE0-D4": 131.4, "range": "46.8 kJ/mol, 30% of their mean size"}}], "parts_of_the_first_static_energy_kJ_per_mol": {"parting_the_rigid_molecules_in_rev-vdW-DF2": 175.7, "their_relaxing_in_the_gas_in_rev-vdW-DF2": -15.1, "the_D4_term_of_r²SCAN-D4": 77.5, "the_D4_term_of_PBE0-D4": 123.6}, "in_rev-vdW-DF2": {"mean_bonds_Å": {"measured": {"Cd–O": 2.29, "Cd–N": 2.333}, "relaxed_crystal": {"Cd–O": 2.33, "Cd–N": 2.356}, "gas": {"Cd–O": 2.296, "Cd–N": 2.388}}, "crystal": {"density_g_per_cm3": 1.876, "short_contacts_between_molecules_Å": {"O···H": 2.11, "F···H": 2.2, "F···C": 3.0, "Cd···N": 4.24}, "space_group": "Pbca", "hall_symbol": "-P 2ac 2ab", "cell_Å_and_degrees": [11.09, 27.558, 14.888, 90.0, 90.0, 90.0], "fractional_sites": "Cd 0.9400 0.0901 0.0142; F 0.5168 0.1436 0.1305; F 0.6158 0.1987 0.0532; F 0.4717 0.1567 0.9889; F 0.5718 0.9713 0.9274; F 0.5544 0.0219 0.8139; F 0.7137 0.9753 0.8254; F 0.9701 0.2325 0.8196; F 0.8408 0.1894 0.7409; F 0.0286 0.1961 0.6957; F 0.2759 0.0144 0.8482; F 0.3475 0.0857 0.8879; F 0.3013 0.0714 0.7469; O 0.7564 0.1176 0.0685; O 0.8073 0.0316 0.9519; O 0.9134 0.1387 0.8898; O 0.0898 0.0597 0.9208; N 0.0071 0.0414 0.1286; N 0.0563 0.1472 0.1022; C 0.6280 0.0811 0.9568; C 0.0962 0.1218 0.8069; C 0.6606 0.1150 0.0226; C 0.6996 0.0414 0.9315; C 0.9888 0.1464 0.8277; C 0.1384 0.0819 0.8559; C 0.5653 0.1538 0.0478; C 0.6346 0.0026 0.8739; C 0.9574 0.1911 0.7697; C 0.2659 0.0629 0.8331; C 0.2284 0.2087 0.0932; C 0.9095 0.2162 0.0847; C 0.0408 0.0741 0.2031; C 0.1460 0.1728 0.0444; C 0.9726 0.1813 0.1485; C 0.1187 0.1158 0.1685; H 0.5388 0.0841 0.9272; H 0.1505 0.1350 0.7512; H 0.1779 0.2388 0.1239; H 0.2918 0.2245 0.0446; H 0.2825 0.1910 0.1459; H 0.9712 0.2439 0.0580; H 0.8371 0.2352 0.1210; H 0.8679 0.1968 0.0280; H 0.0913 0.0549 0.2562; H 0.9572 0.0879 0.2338; H 0.0960 0.1916 0.9908; H 0.2009 0.1445 0.0119; H 0.9045 0.1592 0.1835; H 0.0228 0.2016 0.2007; H 0.1508 0.1373 0.2264; H 0.1986 0.1005 0.1348; H 0.0794 0.0208 0.1071; H 0.9408 0.0174 0.1464"}, "gas": {"Cd(C6H16N2)(hfac)2": {"search": "The learned potential OrbMol-v2 relaxed 24 shaken starts, with any groups turned, and no other isomer tried. DFT relaxed the shape that it has in the crystal's start, and the potential's lowest. They ended within 0.3 kJ/mol.", "ligand_atoms_at_bonding_distance": "Cd has 2 N and 4 O", "dipole_D": 9.25, "structure_Å": "Cd 0.177 -0.843 -0.311; F -3.101 -0.707 -4.204; F -4.002 0.176 -2.404; F -3.311 1.472 -4.038; F 2.295 2.625 -3.436; F 0.496 3.874 -3.261; F 1.744 3.498 -1.495; F -1.851 1.821 3.434; F -1.058 3.278 1.991; F 0.003 2.912 3.876; F 4.454 -0.692 2.173; F 3.223 -1.852 3.577; F 3.683 0.257 3.995; O -1.383 -0.694 -2.007; O 1.105 0.833 -1.563; O -0.577 0.692 1.189; O 1.898 -1.023 1.222; N 1.192 -2.676 -1.386; N -1.000 -2.722 0.664; C -0.840 1.510 -2.818; C 1.306 0.792 2.701; C -1.635 0.369 -2.651; C 0.452 1.642 -2.280; C 0.063 1.171 2.168; C 2.096 -0.261 2.212; C -3.020 0.343 -3.337; C 1.242 2.929 -2.622; C -0.704 2.313 2.878; C 3.379 -0.620 2.999; C -1.585 -3.671 2.964; C -3.255 -1.596 0.585; C 0.248 -3.802 -1.235; C -0.924 -2.564 2.145; C -2.399 -2.779 0.158; C -0.232 -3.904 0.213; H -1.237 2.330 -3.409; H 1.673 1.339 3.566; H -2.668 -3.734 2.784; H -1.441 -3.459 4.034; H -1.145 -4.659 2.762; H -3.486 -1.610 1.660; H -4.208 -1.627 0.038; H -2.770 -0.637 0.349; H 0.700 -4.768 -1.519; H -0.597 -3.619 -1.915; H -1.369 -1.589 2.394; H 0.146 -2.496 2.395; H -2.346 -2.800 -0.940; H -2.868 -3.730 0.483; H -0.829 -4.829 0.325; H 0.649 -4.001 0.871; H 2.087 -2.866 -0.925; H 1.380 -2.467 -2.368"}}}, "run_times": ["r²SCAN single point on a molecule, to choose its spin, in VASP (53 atoms): 205 s on 16 vCPUs (AMD EPYC).", "rev-vdW-DF2 relaxation of a crystal and its cell in VASP, 2 runs (424 atoms): 4,377 to 11,313 s each on 32 vCPUs (AMD EPYC).", "single points on a crystal, up to r²SCAN+rVV10, in VASP (424 atoms): 4,353 s on 32 vCPUs (AMD EPYC).", "single points on a crystal, up to PBE0, in VASP (424 atoms): 46,779 s on 32 vCPUs (AMD EPYC).", "rev-vdW-DF2 single point on a molecule in its crystal's shape, in VASP (53 atoms): 275 s on 16 vCPUs (Intel Xeon).", "a search of a molecule's shapes, with the learned potential OrbMol-v2 (53 atoms): 196 s on 8 vCPUs (AMD EPYC).", "rev-vdW-DF2 relaxation of a molecule in VASP, 2 runs (53 atoms): 2,561 to 3,009 s each on 16 vCPUs (AMD EPYC).", "single points on a molecule, up to r²SCAN+rVV10, in VASP (53 atoms): 837 s on 16 vCPUs (AMD EPYC).", "single points on a molecule, up to PBE0, in VASP (53 atoms): 851 s on 16 vCPUs (AMD EPYC)."]}